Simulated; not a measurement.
{"material": "amorphous Si₇₇B₁₈C₅ at 2.479 g/cm³", "nominal_atomic_percent": {"B": 18.0, "C": 5.0, "Si": 77.0}, "how_its_cells_were_made": "Learned potentials (NEPs) cooled 6 melts of about 100 atoms (starting temperature 2500 to 2700 K) at 5.6 to 23 K/ps, at the stated density. Of several coolings of each, the amorphous one of lowest energy was annealed by the learned potential PET-MAD. The amorphous ones were 6 from NEP89. VASP, in r²SCAN+rVV10 without spin, then relaxed each glass's atoms at 0 K. Springs hindered gas molecules from forming while it was hot. The density is an input. So fast a quench leaves far more dangling bonds than a real film has, and the composition may really crystallise or unmix.", "cell": "Number 3 of 6. One cell's values scatter about the glass's.", "atoms_in_the_cell": {"B": 18, "C": 5, "Si": 77}, "structure": {"method": "A learned potential's quench, last relaxed in r²SCAN+rVV10 by our DFT code.", "cubic_cell_side_angstrom": 11.742, "positions_angstrom": {"B": [[6.38, 1.79, 10.04], [5.7, 0.69, 11.25], [1.72, 3.2, 4.02], [4.19, 6.02, 7.67], [8.17, 1.26, 2.1], [2.8, 1.96, 4.49], [7.87, 0.8, 11.22], [2.0, 0.43, 4.84], [6.9, 4.16, 6.08], [8.4, 4.82, 6.62], [3.44, 9.05, 9.29], [7.49, 3.89, 7.84], [6.93, 11.2, 0.07], [0.09, 2.45, 3.44], [6.47, 3.17, 4.74], [1.05, 1.93, 4.88], [6.56, 4.38, 9.25], [1.88, 3.42, 7.43]], "C": [[6.41, 3.33, 10.5], [8.66, 1.72, 0.55], [5.76, 10.95, 10.7], [7.77, 1.03, 9.64], [4.95, 1.46, 0.67]], "Si": [[11.3, 5.82, 11.0], [5.78, 6.22, 9.74], [10.49, 1.53, 11.7], [7.39, 6.44, 5.65], [3.28, 0.86, 1.32], [2.63, 2.8, 2.31], [11.67, 11.16, 11.64], [10.87, 9.67, 9.99], [6.98, 11.03, 7.0], [6.2, 9.66, 4.63], [2.3, 11.29, 11.48], [4.82, 1.99, 5.02], [11.6, 10.54, 7.96], [8.84, 7.24, 3.97], [11.56, 8.4, 2.21], [7.16, 11.01, 9.41], [3.52, 6.39, 5.69], [7.99, 3.44, 11.62], [11.17, 10.68, 2.09], [4.86, 3.2, 11.64], [10.21, 7.0, 0.92], [2.24, 5.87, 2.09], [3.0, 11.34, 3.31], [6.29, 0.62, 1.78], [8.11, 2.31, 3.88], [2.22, 5.36, 7.66], [9.36, 5.5, 2.51], [10.73, 1.04, 7.58], [0.01, 6.06, 5.54], [8.71, 8.08, 7.74], [8.4, 5.66, 8.55], [10.98, 7.92, 4.47], [4.68, 1.29, 8.85], [0.29, 2.59, 1.43], [8.49, 2.07, 8.33], [8.63, 9.23, 9.76], [0.21, 7.6, 9.58], [4.87, 0.23, 6.73], [2.63, 9.02, 3.3], [1.41, 2.66, 9.2], [2.55, 0.66, 9.49], [2.76, 3.79, 10.72], [1.98, 8.01, 1.27], [2.23, 10.44, 8.32], [9.62, 4.47, 10.16], [5.43, 6.32, 4.35], [7.09, 9.47, 1.02], [7.35, 4.95, 1.55], [1.86, 5.2, 4.36], [10.11, 3.58, 3.77], [6.39, 6.64, 0.2], [3.77, 2.72, 7.21], [10.27, 4.36, 5.95], [5.39, 4.38, 7.45], [8.52, 1.0, 6.14], [9.97, 11.26, 5.06], [0.15, 0.3, 3.92], [6.57, 8.55, 6.74], [2.34, 7.81, 10.46], [4.83, 8.29, 3.26], [8.34, 7.85, 11.57], [5.02, 8.41, 0.92], [0.22, 2.73, 6.51], [10.39, 9.29, 6.3], [2.87, 10.85, 6.15], [4.26, 9.9, 10.9], [1.15, 4.58, 0.49], [5.25, 11.65, 3.79], [4.12, 4.47, 1.74], [5.87, 4.36, 3.23], [10.8, 2.49, 9.59], [0.93, 7.31, 7.29], [3.39, 5.82, 9.76], [2.41, 8.51, 5.64], [7.92, 9.24, 3.15], [4.85, 7.88, 8.3], [9.04, 11.26, 2.86]]}}, "density": {"method": "It's an input.", "g_per_cm3": 2.48}, "pressure": {"method": "The static pressure at that density, in r²SCAN+rVV10 by our DFT code.", "known_error": "It was within 1.5 GPa of VASP's in 19 films. It depends on the quench, and isn't a prediction of a deposited film's stress.", "gpa": 0.2}, "thermal_conductivity": {"method": "Calculated by the harmonic theory of Allen and Feldman, in r²SCAN+rVV10 without spin, by our plane-wave PAW DFT code. That relaxed the cell's atoms again at its volume, to 0.003 eV/Å, and found its force constants by perturbation theory, at 500 eV and the k-point (¼, ¼, ¼). They were interpolated to 4×4×4 wavevectors. The long-ranged forces of the Born charges are left out in this cell, where the filled and empty levels at that k-point, which may be a defect's, lie within 0.5 eV, and the levels there are smeared by 0.05 eV. A mode's diffusivity sums its couplings to the others by the heat flux, and we gave that sum's delta function a Gaussian's standard deviation of 1.2 meV, which is four spacings of the lower half of the modes. The modes have Bose–Einstein statistics, and the structure is frozen at every temperature. Anharmonicity, the long free paths of sound waves, any electrons' heat and a film's interfaces are left out.", "known_error": "It failed its check, and can read far too low. For 17 films of silicon nitride, silicon and carbon at room temperature, it gave a median 0.7 of the measured value, and 0.4 to 1.0 for eight in ten. It told them apart no better than one constant does. Hydrogenated silicon came out at a third of the measured value, and a bulk diamond-like carbon at under a tenth. Three carbon films read 0.8 to 1.5 at room temperature, and 0.4 to 0.9 at 100 K.", "cautions": ["Some of these results are doubtful; see the notes after them."], "at_300_k_w_per_m_k": 0.768, "along_x_y_and_z_at_300_k_w_per_m_k": [0.745, 0.759, 0.799], "by_temperature_w_per_m_k": {"100 K": 0.442, "150 K": 0.592, "200 K": 0.681, "250 K": 0.734, "300 K": 0.768, "400 K": 0.805, "500 K": 0.824, "600 K": 0.835}, "notes_on_the_results": {"cautions": ["In this cell, halving or doubling the Gaussian changes the value at 100 K by 15%."]}}, "run_times": ["r²SCAN+rVV10 relaxation, perturbation theory and Allen–Feldman sums in our DFT code (100 atoms): 588 s on 16 vCPUs (AMD EPYC)."]}